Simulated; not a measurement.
{"series": "Sc(CH3C(O)CHC(CH2)O)(acac)2* → Sc(acac)2* + CH3C(O)CHC(CH2)O* (acac is acetylacetonate, C5H7O2), on the clean faces of conductors", "what_changes": "the face", "about": "These values are gathered from the members' own records, and the series may have further members that aren't given here. A pair of members is compared in the methods that have both. The methods disagree on it if two put it in opposite orders, each by more than any stated margin, and it's otherwise too close to tell if one is within that margin. Signs are counted likewise. A percentage is null where the mean size is within the margin. Agreement between methods doesn't show that they're right.", "quantities": [{"quantity": "the reaction's energy, in eV", "methods_and_checks": ["Plane-wave PAW DFT. rev-vdW-DF2 made the structures and vibrations, from starts that learned potentials proposed, and r²SCAN+rVV10, optB88-vdW and RPBE are single points on those structures. optB88-vdW is close kin to rev-vdW-DF2, so their agreement shows little, and RPBE has no dispersion, so it binds large fragments too weakly. A star marks what is adsorbed. Each fragment is alone in its cell on a clean face, where a film that grows is crowded and rough. Energies are electronic, with no zero-point energy unless they say so. Against 9 binding energies of H, O and small molecules on Ru, Rh and Ir, derived from measurements, the mean absolute error was 0.33 eV (29% of the mean size) in rev-vdW-DF2, 0.49 (43%) in r²SCAN+rVV10, 0.33 (29%) in optB88-vdW and 0.29 (25%) in RPBE. In rev-vdW-DF2, all of them were too strong. RPBE's error is mostly that of NH₃ and two alkanes, which it binds too weakly or not at all. In rev-vdW-DF2, 7 differences between them of over 0.2 eV (0.61 on average) were 25% off, and 100% had the right sign. So rev-vdW-DF2 missed our pass mark (0.2 eV and 25%, with differences under 50% off and 85% right in sign). Trends between faces are barely tested. No measured case had a halogen, a precursor or a large ligand, or was on Mo or a compound. In all 26 whole reactions that were checked against tabulated enthalpies (of metal halides, carbonyls and RuO₄), all four methods put the way from the gaseous precursor to the film too far uphill, by a mean 1.6 to 1.9 eV a molecule (47% to 57% of the mean size). Their spread doesn't show this error, and how it's shared among the steps is unknown."], "members": [{"member": "Al₃Sc(111)", "rev-vdW-DF2": 0.14, "r²SCAN+rVV10": 0.14, "optB88-vdW": 0.13, "RPBE": 0.08}, {"member": "ScSi(010)", "rev-vdW-DF2": -0.99, "r²SCAN+rVV10": -0.99, "optB88-vdW": -0.93, "RPBE": -1.01}], "agreement": {"margin": 0.05, "all methods but RPBE": {"on_each_member's_sign": {"agree": 2, "disagree": 0}, "on_each_pair's_order": {"agree": 1, "disagree": 0}}, "all methods": {"on_each_member's_sign": {"agree": 2, "disagree": 0}, "on_each_pair's_order": {"agree": 1, "disagree": 0}}, "r²SCAN+rVV10 against rev-vdW-DF2": {"on_each_member's_sign": {"agree": 2, "disagree": 0}, "on_each_pair's_order": {"agree": 1, "disagree": 0}, "mean_difference": 0.0, "mean_absolute_difference_as_percent_of_the_mean_size": 0.0, "mean_absolute_difference_in_changes_between_members_as_percent_of_their_mean_size": 0.0}, "optB88-vdW against rev-vdW-DF2": {"on_each_member's_sign": {"agree": 2, "disagree": 0}, "on_each_pair's_order": {"agree": 1, "disagree": 0}, "mean_difference": 0.025, "mean_absolute_difference_as_percent_of_the_mean_size": 6.2, "mean_absolute_difference_in_changes_between_members_as_percent_of_their_mean_size": 6.2}, "RPBE against rev-vdW-DF2": {"on_each_member's_sign": {"agree": 2, "disagree": 0}, "on_each_pair's_order": {"agree": 1, "disagree": 0}, "mean_difference": -0.04, "mean_absolute_difference_as_percent_of_the_mean_size": 7.1, "mean_absolute_difference_in_changes_between_members_as_percent_of_their_mean_size": 3.5}}}, {"quantity": "the barrier, as the rise from the reactants to the highest of them, the top and the products, in eV", "methods_and_checks": ["Plane-wave PAW DFT. rev-vdW-DF2 made the structures and vibrations, from starts that learned potentials proposed, and r²SCAN+rVV10, optB88-vdW and RPBE are single points on those structures. optB88-vdW is close kin to rev-vdW-DF2, so their agreement shows little, and RPBE has no dispersion, so it binds large fragments too weakly. A star marks what is adsorbed. Each fragment is alone in its cell on a clean face, where a film that grows is crowded and rough. Energies are electronic, with no zero-point energy unless they say so. Against 15 barriers of small molecules on Ru, Rh, Ir and NiAl, derived from measurements (three are those of functionals that match molecular beams, one of them RPBE), the mean absolute error was 0.41 eV (46% of the mean size) in rev-vdW-DF2, 0.50 (55%) in r²SCAN+rVV10, 0.35 (39%) in optB88-vdW and 0.16 (18%) in RPBE. On average rev-vdW-DF2 put the 7 from the gas 0.56 eV (77%) too low, the 5 splittings on the surface 0.29 eV (31%) too low and the 3 recombinations 0.28 eV (22%) too high. In rev-vdW-DF2, 29 differences between them of over 0.2 eV (0.87 on average) were 58% off, and 86% had the right sign. So rev-vdW-DF2 missed our pass mark (0.2 eV and 25%, with differences under 50% off and 85% right in sign). RPBE met it. Trends between faces are barely tested. No measured case had a halogen, a precursor or a large ligand, or was on Mo or a silicide. In all 26 whole reactions that were checked against tabulated enthalpies (of metal halides, carbonyls and RuO₄), all four methods put the way from the gaseous precursor to the film too far uphill, by a mean 1.6 to 1.9 eV a molecule (47% to 57% of the mean size). Their spread doesn't show this error, and how it's shared among the steps is unknown."], "members": [{"member": "Al₃Sc(111)", "rev-vdW-DF2": 0.75, "r²SCAN+rVV10": 0.87, "optB88-vdW": 0.69, "RPBE": 0.08}, {"member": "ScSi(010)", "note": "On a rigid slab the saddle has no imaginary mode, so its lowest one is left out of the rates.", "rev-vdW-DF2": 0.8, "r²SCAN+rVV10": 0.96, "optB88-vdW": 0.83, "RPBE": 0.62}], "agreement": {"margin": 0.05, "all methods but RPBE": {"on_each_member's_sign": {"agree": 2, "disagree": 0}, "on_each_pair's_order": {"agree": 0, "disagree": 0, "too_close_to_tell": 1}}, "all methods": {"on_each_member's_sign": {"agree": 2, "disagree": 0}, "on_each_pair's_order": {"agree": 0, "disagree": 0, "too_close_to_tell": 1}}, "r²SCAN+rVV10 against rev-vdW-DF2": {"on_each_member's_sign": {"agree": 2, "disagree": 0}, "on_each_pair's_order": {"agree": 0, "disagree": 0, "too_close_to_tell": 1}, "mean_difference": 0.14, "mean_absolute_difference_as_percent_of_the_mean_size": 18.1, "mean_absolute_difference_in_changes_between_members_as_percent_of_their_mean_size": 80.0}, "optB88-vdW against rev-vdW-DF2": {"on_each_member's_sign": {"agree": 2, "disagree": 0}, "on_each_pair's_order": {"agree": 0, "disagree": 0, "too_close_to_tell": 1}, "mean_difference": -0.015, "mean_absolute_difference_as_percent_of_the_mean_size": 5.8, "mean_absolute_difference_in_changes_between_members_as_percent_of_their_mean_size": 180.0}, "RPBE against rev-vdW-DF2": {"on_each_member's_sign": {"agree": 2, "disagree": 0}, "on_each_pair's_order": {"agree": 0, "disagree": 0, "too_close_to_tell": 1}, "mean_difference": -0.425, "mean_absolute_difference_as_percent_of_the_mean_size": 54.8, "mean_absolute_difference_in_changes_between_members_as_percent_of_their_mean_size": 980.0}}}]}